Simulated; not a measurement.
{"formula": "AuNp(PO4)2", "space_group": "P-1", "property": "effective masses", "method": {"name": "r²SCAN without spin–orbit coupling or phonons, as the bare bands' conductivity masses, averaged over each edge's carriers at 300 K", "program": "The DFT code and BoltzTraP2 26.3.1"}, "notes": ["A carrier's mass is the harmonic mean over directions.", "The distance to the next band is the least at one k-point, among the states within 0.1 eV of the edge.", "A density-of-states mass is that of one band with both spins which would hold as many carriers.", "The moments are held in their order, which a real crystal may have lost at 300 K. Another order, even of nearly the same energy, can halve or double a heavy mass.", "Values are capped at 50 mₑ. A heavier mass is only rough, and the interpolation's noise can make it far too light.", "In reality an actinide's 5f bands are much changed by spin–orbit coupling and by correlation, which are left out, so the figures for any edge that is made of them are only a rough guide.", "Coordinates of k are in the reciprocal axes of the conventional cell.", "The remaining notes are on the crystal's structure and ground state.", "A partly filled 5f shell has several states in r²SCAN, and a calculation can end in one that is up to 0.1 eV per atom above the lowest, with another gap and another ranking of the magnetic orders. An order of the 5f electrons can distort a crystal far more here than it really does: in our tests it strained a cubic one by 3.5%.", "The ground state's moments on neptunium are the spins alone, without the orbital moments that spin–orbit coupling brings. The real moments on neptunium, and their order, may be quite different, or they may vanish.", "r²SCAN puts the filled 5f levels of neptunium too high and the empty ones too low, so the real gap may be much wider than r²SCAN's, as it was by 1.5 to 2 eV in our tests of three dioxides.", "The ground state's two gaps alone don't show whether spin–orbit coupling has inverted the bands.", "With spin–orbit coupling a gap in r²SCAN is usually too narrow, unless the bands are inverted, so it needn't be nearer the real one than the gap without.", "r²SCAN can choose the wrong magnetic order, or give one to a crystal that really has none."], "caution": "Some of these results are doubtful; see the notes after them.", "values": {"electron_mass_mₑ": 11, "electron_masses_by_direction_mₑ": {"at 12° from the normal to the bc plane": 6.2, "at 10° from b": 11, "normal to the ab plane": "over 50"}, "electron_density_of_states_mass_mₑ": 6.8, "effective_density_of_conduction_states_at_300_K_per_cm3": 4.4e+20, "conduction_bottom_at": "zone-boundary point k = (0, 0.5, 0)", "distance_to_the_next_conduction_band_of_its_spin_eV": 0.01, "distance_to_the_conduction_bottom_of_the_other_spin_eV": 0.65, "hole_mass_mₑ": 21, "hole_masses_by_direction_mₑ": {"at 24° from [10−1]": 11, "at 3° from [101]": 32, "at 3° from the normal to the ac plane": 42}, "hole_density_of_states_mass_mₑ": 19, "effective_density_of_valence_states_at_300_K_per_cm3": 2e+21, "valence_top_at": "zone-boundary point k = (0, 0, 0.5)", "distance_to_the_next_valence_band_of_its_spin_eV": 0.0, "distance_to_the_valence_top_of_the_other_spin_eV": 0.02}, "structure": {"cell": {"a": 5.297, "b": 5.488, "c": 8.416, "alpha": 76.34, "beta": 77.21, "gamma": 62.29}, "sites": [["Au", "1a", 0, 0, 0], ["Np", "1b", 0, 0, 0.5], ["P", "2i", 0.3005, 0.2972, 0.7088], ["O", "2i", 0.1809, 0.205, 0.593], ["O", "2i", 0.1806, 0.2557, 0.8873], ["O", "2i", 0.2317, 0.6075, 0.6494], ["O", "2i", 0.367, 0.8717, 0.3158]], "relaxed_in": "r²SCAN", "starting_structure": "a calculated one from the Alexandria database"}, "ground_state": {"method": "r²SCAN", "program": "dft", "energy_above_hull_meV_per_atom": 84, "magnetic_order": "ferromagnetic", "kind_of_order_is_decided_in_this_method": false}, "notes_on_the_results": {"notes": ["Electrons, whose edge lies at the zone-boundary point k = (0, 0.5, 0): 6.15 mₑ at 12° from the normal to the bc plane, 10.8 at 10° from b and 87 normal to the ab plane, with a harmonic mean of 11.3. Their density-of-states mass, that of one band with both spins which would hold as many carriers as all their valleys do, is 6.78 mₑ. At the edge's own wavevector, the next band of its spin lies 0.08 eV higher. Among the states within 0.1 eV of the edge, that vertical distance falls to about 0.01 eV. The other spin's edge lies about 0.65 eV higher.", "HSE06 puts the valence top at zone-boundary point k = (0.5, 0, 0.5), so the holes' masses may differ from these.", "The gap of these bands, 0.60 eV, is well under HSE06's, 1.37, so their edges may be other states than the real ones, or have other shapes.", "The remaining notes are on the crystal's structure and ground state.", "The crystal's relaxation began in space group C2/m with 12 atoms in the primitive cell, and didn't keep that symmetry.", "The magnetic order is undecided, since an order that lay near or below parallel spins in rougher runs has no final run on this structure."], "on_the_method": {"known_error": "We have no test on magnets or on bands as narrow as its electrons' and holes', whose masses depend strongly on the functional, and whose real carriers often hop as small polarons."}}, "run_times": {"this_property": ["r²SCAN single point with band energies, 5 runs (12 atoms, 210 k-points, spin-polarised): from 42 s (bands at 1 k-point) to 2.5 min (bands at 320 k-points) on 16 vCPUs, summing to 9.3 min.", "BoltzTraP2, band interpolation and Boltzmann transport (12 atoms, 8 bands, 414 irreducible k-points): 5 s on 4 vCPUs (Intel Xeon).", "Together these used 2.5 vCPU-hours."]}}